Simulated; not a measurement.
{"formula": "VMn2Pd6", "space_group": "Fmmm", "property": "relaxed structure and formation energy", "method": {"name": "r²SCAN", "program": "dft", "known_error": "On magnetic metals in our tests, it missed measured formation enthalpies by 0.08 eV per atom and volumes by 2% on average. Its competing phases and elements may have used any of our builds. Put on one zero, their energies agreed within 0.13 meV per atom in nine of ten, but about one magnetic run in fifty ended in another state."}, "notes": ["A learned potential took the relaxation's first steps, and DFT finished it. No distortion of lower symmetry was looked for, except any that an order of spins or orbitals brings, so the crystal may be unstable against one.", "The hull is built from a list of measured and predicted phases of these elements, in the same method. Most of those were relaxed by a learned potential and then loosely by DFT, which in a few left the potential's cell as it was.", "In our tests the cohesive energies of 22 transition metals missed by 0.4 eV per atom on average, and a compound carries its elements' errors in proportion.", "The states at the Fermi level are averaged over about 0.1 eV.", "A label such as Pd1 counts that element's sites, in the structure's order.", "The formation energy is relative to bcc V, antiferromagnetic δ-Mn (lower in r²SCAN than its usual form) and fcc Pd (ferromagnetic in r²SCAN, unlike the real metal; the moments lower that metal by about 10 meV per Pd atom).", "Our list of phases has no other structure of this formula, so none was compared.", "r²SCAN can give a metal moments that are too large, or that the real one lacks, and can choose the wrong order."], "caution": "Some of these results are doubtful; see the notes after them.", "structure": {"cell": {"a": 3.951, "b": 11.331, "c": 11.819}, "sites": [["V", "4a", 0, 0, 0], ["Mn", "8i", 0, 0, 0.3334], ["Pd", "8h", 0, 0.3404, 0], ["Pd", "16m", 0, 0.1605, 0.1655]], "relaxed_in": "r²SCAN", "before_relaxation": {"source": "a calculated one from the Alexandria database", "space_group": "Fmmm", "cell": {"a": 4.456, "b": 9.119, "c": 13.366}, "sites": [["V", "4a", 0, 0, 0], ["Mn", "8i", 0, 0, 0.3314], ["Pd", "8h", 0, 0.3451, 0], ["Pd", "16m", 0, 0.1558, 0.1642]]}}, "values": {"formation_energy_eV_per_atom": -0.38, "energy_above_hull_meV_per_atom": 27, "cohesive_energy_eV_per_atom": 4.35, "band_gap_eV": 0.0, "states_at_fermi_level_per_eV_per_atom": 0.35, "unenhanced_sommerfeld_coefficient_mJ_per_K2_per_mol_of_atoms": 0.83, "density_g_per_cm3": 10.03, "volume_Å3_per_atom": 14.7, "magnetic_order": "antiferromagnetic", "kind_of_order_is_decided_in_this_method": true, "net_moment_μB_per_formula_unit": 0.0, "dimensions_of_bonding": 3, "is_polar": false, "nearest_neighbours_Å": {"Mn–Pd": 2.67, "V–Pd": 2.67}, "neighbours": {"V": "8 Pd (4 at 2.67 and 4 at 2.68 Å) and 4 Mn at 2.79 Å [cuboctahedron]", "Mn": "8 Pd (2 at 2.67 and 6 at 2.69 Å), 2 V at 2.79 Å and 2 Mn at 2.79 Å [cuboctahedron]", "Pd1": "2 Mn at 2.67 Å, 2 V at 2.68 Å and 8 Pd (4 at 2.78, 2 at 2.82 and 2 at 2.85 Å) [cuboctahedron]", "Pd2": "1 V at 2.67 Å, 3 Mn at 2.69 Å and 8 Pd at 2.78 to 2.85 Å [cuboctahedron]"}, "shortest_distances_of_other_pairs_Å": {"V–V": 3.95}, "lowest_mixture_of_other_formulas": [{"formula": "MnPd2", "space_group": "Pnma", "share_of_atoms": 0.667, "formation_energy_eV_per_atom": -0.454, "structure_is_from": "the Materials Project"}, {"formula": "VPd2", "space_group": "Immm", "share_of_atoms": 0.333, "formation_energy_eV_per_atom": -0.314, "structure_is_from": "the Materials Project"}], "energy_above_that_mixture_meV_per_atom": 27}, "notes_on_the_results": {"notes": ["The crystal's relaxation moved far from the starting structure."]}, "run_times": {"relaxation_and_ground_state": ["The learned potential PET-OMat, first guess at the structure, which DFT may not use (9 atoms): 8 s on 4 vCPUs (Intel Xeon).", "r²SCAN single point, 9 runs (9 atoms, spin-polarised): from 20 s (75 k-points) to 74 s (324 k-points, light settings) on 4 vCPUs (Intel Xeon), summing to 6.6 min.", "r²SCAN single point, 14 runs (spin-polarised): from 9 s (18 atoms, 160 k-points, light settings) to 81 s (18 atoms, 180 k-points, light settings) on 16 vCPUs, summing to 6.4 min.", "r²SCAN relaxation (9 atoms, 324 k-points, spin-polarised, 16 steps): 5.0 min on 16 vCPUs (AMD EPYC).", "r²SCAN relaxation, 4 runs (spin-polarised): from 15 s (9 atoms, 324 k-points, 2 steps) to 38 s (9 atoms, 648 k-points, 5 steps) on 16 vCPUs, summing to 92 s.", "r²SCAN single point with band energies (18 atoms, 324 k-points, bands at 139 k-points, spin-polarised): 83 s on 16 vCPUs (Intel Xeon).", "Together these used 4.3 vCPU-hours."]}}